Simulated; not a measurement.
{"formula": "Sr4CeHfO8", "space_group": "P2/m", "property": "orbital make-up of the electronic states", "method": {"name": "r²SCAN, with Löwdin's projections of the states", "program": "our DFT code", "known_error": "In our tests on 61 crystals, our DFT code and VASP agreed within 0.05 eV on a centre and 1 point on a share nine times in ten, but another choice of orbitals often changes a share by 10 to 60% of itself, and typically moves a centre by 0.1 eV, or by 0.3 for an early metal's d and 0.7 for a metal's p."}, "notes": ["Our DFT code projects the states on free atoms' orbitals, made orthogonal by Löwdin's method, and our own script averages over energy, so counts and shares are approximate.", "A shell's centre is the mean energy of the middle 80% of its filled states, over all its element's atoms, and its marks are the means around their 10% and 90% points. Its count includes its share of the bonds, so a formally empty shell has one too.", "What a shell has below the lowest energy that is counted, as in the 2s bands of N, O and F, is left out, so its count can be short.", "Energies are from the valence-band top, and states are counted down to −12 eV. A shell may have gaps between its marks, so its centre is a mean and needn't be a level. Weight in a distant band can pull a mark far out, and the centre too.", "The shares of the highest filled and the lowest empty state are means over any states that are degenerate with them. Those within 0.3 eV can differ, since a flatter band nearby can outweigh that state.", "The rest of the states lies in shells that aren't named, such as most elements' outer s, or in no orbital, as between the atoms. Most metals' empty p shells aren't projected on, so their neighbours' counts and shares take in part of that weight.", "The empty d shell of Sr is projected on for the shares, and not for the counts.", "The d shells of Sr and Ce are wide enough to take in part of the neighbours' states, so their weight in the filled states can be too high.", "These states are calculated without spin–orbit coupling, which would split Ce 4f and Hf 5d.", "The remaining notes are on the crystal's structure and ground state.", "The gap in r²SCAN is typically 20 to 30% too narrow, by our tests."], "structure": {"cell": {"a": 6.088, "b": 3.475, "c": 10.329, "beta": 90.8}, "sites": [["Sr", "2m", 0.0668, 0, 0.3265], ["Sr", "2m", 0.4351, 0, 0.8138], ["Ce", "1b", 0, 0.5, 0], ["Hf", "1h", 0.5, 0.5, 0.5], ["O", "2m", 0.232, 0, 0.0443], ["O", "2m", 0.2917, 0, 0.545], ["O", "2n", 0.1365, 0.5, 0.803], ["O", "2n", 0.3634, 0.5, 0.3175]], "relaxed_in": "r²SCAN", "starting_structure": "a calculated one, made by putting other elements into a structure from the Materials Project or the Crystallography Open Database and relaxing it with the learned potential PET-OMat"}, "values": {"filled_shells": {"Ce 5d": {"electrons_per_atom": 1.5, "centre_eV": -2.02, "lower_mark_eV": -2.6, "upper_mark_eV": -1.1}, "Ce 4f": {"electrons_per_atom": 0.9, "centre_eV": -0.74, "lower_mark_eV": -1.6, "upper_mark_eV": -0.1}, "Hf 5d": {"electrons_per_atom": 1.7, "centre_eV": -2.46, "lower_mark_eV": -3.1, "upper_mark_eV": -1.4}, "O 2p": {"electrons_per_atom": 5.1, "centre_eV": -1.36, "lower_mark_eV": -2.6, "upper_mark_eV": -0.4}}, "shares_within_0.3_eV_of_the_valence_band_top_percent": {"O 2p": 84, "Ce 4f": 7, "Sr 4d": 3, "the rest": 5}, "shares_within_0.3_eV_of_the_conduction_band_bottom_percent": {"Ce 4f": 98, "O 2p": 1, "Sr 4d": 1}, "shares_of_the_highest_filled_state_percent": {"O 2p": 88, "Ce 4f": 5, "Sr 4d": 2, "the rest": 5}, "shares_of_the_lowest_empty_state_percent": {"Ce 4f": 98, "Sr 4d": 1}}, "ground_state": {"method": "r²SCAN", "program": "our DFT code", "energy_above_hull_meV_per_atom": 39, "magnetic_order": "none"}, "run_times": {"this_property": ["Our DFT code, r²SCAN single point with density of states, 2 runs (14 atoms, 84 k-points, 864-point k-mesh for the density of states): 48 to 50 s each on 16 vCPUs (Intel Xeon).", "Of these, the runs added for the analysis of the shells (methods run: r²SCAN) used 13 vCPU-minutes.", "Of these, the runs added for the analysis of the band edges (methods run: r²SCAN) used 13 vCPU-minutes.", "A calculation may also rest on runs that weren't added for it."]}}